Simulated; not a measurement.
{"formula": "Ba5Ru2O9Cl2", "space_group": "P6_3/mmc", "property": "phonon spectrum", "method": {"name": "harmonic phonons by finite displacements in r²SCAN", "program": "The DFT code for the forces and phonopy 4.13 for the interpolation, with our own scripts for the force constants and sums", "known_error": "In our tests of r²SCAN on magnetic insulators, mostly with a U, the highest optical frequency at Γ, without any longitudinal shift, was typically 1% from the measured one and at worst 35% (17 crystals), and the entropy, which lacks the spins' part, up to 22% too low (4)."}, "notes": ["The force constants are from frozen waves at 6 distinct wavevectors, on a superlattice that is at least 11 Å across.", "Its magnetic state has less symmetry than its space group, as has any distortion that comes with it, which can split modes, and where it makes two kinds of one named point, the softer is listed.", "The LO–TO splitting is from Born charges and ε∞ found by perturbation theory with PBEsol+U, on the crystal as relaxed in PBEsol+U, with a U of 3.5 eV on Ru, so the longitudinal modes and the highest frequency are less sure than the rest.", "The sums over the modes are given whether or not the crystal survives to each temperature, and leave out anharmonicity, thermal expansion and the spins' part.", "An instability between the calculated wavevectors could be missed, as could a weak one to a uniform strain.", "The Debye temperature is that of a Debye spectrum with the same mean frequency, and can lie far from the usual one, which rests on the sound waves.", "The remaining notes are on the crystal's structure and ground state.", "A non-collinear magnetic order, of which none was calculated, may be lower.", "r²SCAN can choose the wrong magnetic order, or give one to a crystal that really has none."], "caution": "Some of these results are doubtful; see the notes after them.", "values": {"has_imaginary_modes": null, "highest_frequency_cm-1": 765, "optical_frequencies_at_gamma_cm-1": [15, 15, 44, 48, 49, 56, 56, 67, 67, 72, 72, 76, 76, 83, 83, 83, 83, 84, 84, 85, 85, 95, 97, 98, 98, 98, 98, 99, 105, 106, 107, 107, 107, 112, 115, 115, 115, 115, 115, 123, 125, 127, 127, 127, 127, 150, 150, 154, 172, 172, 181, 181, 181, 181, 184, 189, 206, 237, 242, 244, 244, 245, 245, 251, 251, 300, 300, 301, 301, 304, 304, 306, 306, 346, 356, 363, 363, 376, 376, 376, 376, 428, 428, 428, 428, 453, 453, 454, 454, 551, 551, 554, 576, 604, 604, 606, 606, 615, 615, 616, 616, 727, 759, 764, 765], "frequencies_at_zone_boundary_cm-1": {"A": [10, 10, 10, 10, 29, 29, 52, 52, 52, 52, 70, 70, 70, 70, 76, 76, 83, 83, 83, 83, 84, 84, 85, 85, 95, 95, 98, 98, 98, 98, 106, 106, 107, 107, 107, 107, 112, 112, 115, 115, 115, 115, 122, 122, 127, 127, 127, 127, 150, 150, 167, 167, 181, 181, 181, 181, 185, 185, 213, 213, 240, 240, 244, 244, 245, 245, 251, 251, 300, 300, 301, 301, 304, 304, 306, 306, 356, 356, 363, 363, 376, 376, 376, 376, 428, 428, 428, 428, 453, 453, 454, 454, 551, 551, 576, 576, 604, 604, 606, 606, 615, 615, 616, 616, 759, 759, 764, 764], "M": [53, 59, 61, 61, 67, 68, 68, 69, 69, 70, 70, 70, 71, 76, 76, 76, 84, 85, 85, 86, 86, 88, 88, 91, 93, 94, 96, 98, 98, 99, 103, 108, 108, 116, 116, 118, 119, 128, 131, 133, 133, 134, 139, 142, 147, 147, 155, 155, 173, 174, 177, 177, 177, 179, 187, 187, 197, 197, 206, 206, 224, 227, 243, 243, 255, 256, 279, 279, 285, 285, 288, 288, 308, 309, 318, 318, 332, 332, 334, 335, 374, 374, 409, 410, 426, 426, 443, 443, 451, 451, 482, 483, 498, 498, 528, 528, 607, 607, 617, 617, 669, 670, 702, 705, 705, 709, 735, 737], "L": [55, 55, 61, 61, 68, 68, 68, 68, 70, 70, 71, 71, 73, 73, 76, 76, 85, 85, 85, 85, 87, 87, 90, 90, 94, 94, 96, 96, 98, 98, 106, 106, 112, 112, 116, 116, 124, 124, 133, 133, 133, 133, 140, 140, 147, 147, 155, 155, 174, 174, 176, 176, 178, 178, 187, 187, 197, 197, 206, 206, 226, 226, 243, 243, 256, 256, 279, 279, 285, 285, 288, 288, 309, 309, 318, 318, 332, 332, 334, 334, 374, 374, 410, 410, 426, 426, 443, 443, 451, 451, 483, 483, 498, 498, 528, 528, 607, 607, 617, 617, 670, 670, 703, 703, 708, 708, 736, 736]}, "dispersion_cm-1": {"(ζ, 0, 0)": {"ζ = 0": [0, 0, 0, 15, 15, 44, 48, 49, 56, 56, 67, 70, 72, 72, 76, 76, 83, 83, 83, 83, "…", 694, 727, 759, 764, 765], "ζ = 1/4*": [32, 38, 41, 44, 56, 60, 63, 65, 66, 69, 70, 75, 77, 78, 80, "…", 703, 717, 727, 749, 750], "ζ = 1/2": [53, 59, 61, 61, 67, 68, 68, 69, 69, 70, 70, 71, 71, 76, 76, "…", 702, 706, 706, 710, 737, 739]}, "(ζ, ζ, 0)": {"ζ = 0": [0, 0, 0, 15, 15, 44, 48, 49, 56, 56, 67, 70, 72, 72, 76, 76, 83, 83, 83, 83, "…", 694, 727, 759, 764, 765], "ζ = 1/3*": [62, 63, 63, 64, 65, 66, 66, 67, 68, 68, 72, 72, 75, 75, 75, "…", 692, 693, 714, 714, 728, 728], "ζ = 1/2": [53, 59, 61, 61, 67, 68, 68, 69, 69, 70, 70, 71, 71, 76, 76, "…", 702, 706, 706, 710, 737, 739]}, "(0, 0, ζ)": {"ζ = 0": [0, 0, 0, 15, 15, 44, 48, 49, 56, 56, 67, 67, 72, 72, 76, 76, 83, 83, 83, 83, "…", 616, 616, 757, 759, 764, 765], "ζ = 1/4*": [5, 5, 13, 13, 15, 39, 49, 50, 54, 55, 68, 68, 71, 72, 76, 76, 83, 83, "…", 616, 616, 758, 759, 764, 765], "ζ = 1/2": [10, 10, 10, 10, 29, 29, 52, 52, 52, 52, 70, 70, 70, 70, 76, 76, 83, 83, 83, 83, 84, 84, 85, 85, 95, 95, 98, 98, 98, 98, 107, 107, "…", 606, 606, 615, 615, 616, 616, 759, 759, 764, 764]}}, "density_of_states": {"bin_width_cm-1": 40, "percent_of_modes": [1, 13, 20, 10, 9, 3, 5, 8, 4, 2, 4, 3, 3, 2, 0, 4, 2, 3, 2, 0]}, "mean_frequency_cm-1": 258, "mean_frequency_by_element_cm-1": {"Ba": 99, "Ru": 260, "O": 379, "Cl": 108}, "debye_temperature_of_the_mean_frequency_K": 495, "widest_gap_cm-1": 28, "branch_groups": [{"branches": 80, "range_cm-1": [0, 363], "kinetic_energy_percent": {"Ba": 37, "O": 36, "Cl": 15, "Ru": 12}}, {"branches": 4, "range_cm-1": [374, 410], "kinetic_energy_percent": {"O": 90}}, {"branches": 12, "range_cm-1": [426, 576], "kinetic_energy_percent": {"O": 92}}, {"branches": 12, "range_cm-1": [604, 765], "kinetic_energy_percent": {"O": 90}}], "zero_point_energy_meV_per_atom": 48.0, "vibrational_free_energy_meV_per_atom": {"50 K": 47, "100 K": 44, "200 K": 27, "298 K": 2, "600 K": -117, "1000 K": -330}, "vibrational_entropy_J_per_K_mol_atoms": {"50 K": 3.6, "100 K": 10.3, "200 K": 21.1, "298 K": 29.0, "600 K": 44.9, "1000 K": 57.3}, "isochoric_heat_capacity_J_per_K_mol_atoms": {"50 K": 6.7, "100 K": 12.6, "200 K": 18.5, "298 K": 21.2, "600 K": 23.8, "1000 K": 24.5}, "isochoric_specific_heat_at_298_K_J_per_g_K": 0.345, "mean_on_site_force_constant_N_per_m": {"Ba": 93, "Ru": 581, "O": 169, "Cl": 30}, "rms_displacement_along_one_axis_at_298_K_Å": null, "rms_displacement_along_one_axis_at_0_K_Å": null, "rms_displacement_by_axis_at_298_K_Å": null}, "structure": {"cell": {"a": 5.833, "c": 25.083}, "sites": [["Ba", "2c", "1/3", "2/3", 0.25], ["Ba", "4f", "1/3", "2/3", 0.0828], ["Ba", "4f", "1/3", "2/3", 0.6709], ["Ru", "4e", 0, 0, 0.1941], ["O", "6h", 0.8491, 0.6982, 0.25], ["O", "12k", 0.1599, 0.3198, 0.1562], ["Cl", "4f", "1/3", "2/3", 0.5458]], "relaxed_in": "r²SCAN", "starting_structure": "a measured one from the Crystallography Open Database"}, "ground_state": {"method": "r²SCAN", "program": "dft", "energy_above_hull_meV_per_atom": 0, "magnetic_order": "antiferromagnetic"}, "notes_on_the_results": {"notes": ["No mode is imaginary at the wavevectors that were calculated. Between them the interpolation dips to 5i cm⁻¹ in a few modes, which is probably its own error.", "The optical frequencies at Γ are without the shift of the longitudinal modes, which takes none above the highest.", "The zone's boundary is listed only where a wave doubles the cell. The softest mode there has 63% of its kinetic energy on Ba, 19% on Ru and 13% on O, and moves the atoms mostly perpendicular to c.", "The displacements are unsettled and may be far off, and the sums at 50 to 200 K are less sure than the rest, since they rest on the longest waves, which the interpolation makes too soft.", "A mode at Γ or on the zone's boundary is too soft, beside the calculation's noise, to be sure of its frequency or that it's real.", "The forces are those of its calculated antiferromagnetic order at 0 K.", "The dispersion's lines are in the reciprocal axes of the conventional cell, and run from Γ up to the wave that doubles the primitive cell. A point with * is interpolated, which is least sure for the lowest branches, and can make a real mode imaginary. At ζ = 0 the longitudinal modes have their shift for that direction. The moments make some equivalent directions unlike. Each line is only one of those, and its indices don't say which. Here the interpolation may well make the lowest modes too soft. Only the lowest and the highest modes are listed, and … stands for the rest.", "The remaining notes are on the crystal's structure and ground state.", "Without a U, the gap in r²SCAN of a compound with moments on an open d shell can be several times too narrow.", "The ground state leaves out spin–orbit coupling, which is strong on Ru, and can change or remove the moments, and with them the order and any gap."]}, "run_times": {"this_property": ["r²SCAN single point, 142 runs (spin-polarised): from 82 s (72 atoms, 32 k-points) to 5.3 min (144 atoms, 16 k-points) on 16 vCPUs (AMD EPYC), summing to 7.9 h.", "PBEsol+U single point, 2 runs (72 atoms, spin-polarised): 19 s (8 k-points) and 42 s (30 k-points) on 16 vCPUs (AMD EPYC).", "PBEsol+U relaxation (72 atoms, 8 k-points, spin-polarised, 6 steps): 68 s on 16 vCPUs (AMD EPYC).", "PBEsol+U single point with band energies, 5 runs (72 atoms, 30 k-points, spin-polarised): from 66 s (bands at 12 k-points) to 1.9 min (bands at 35 k-points) on 16 vCPUs (AMD EPYC), summing to 7.2 min.", "PBEsol+U DFPT permittivity and Born charges with their ground state (72 atoms, 12 k-points, further k-points of its own for the field's response, spin-polarised): 3.5 min on 16 vCPUs (AMD EPYC).", "phonopy, phonon spectrum and thermal properties from given force constants (36 atoms): 7 s on 4 vCPUs (AMD EPYC).", "phonopy, phonon density of states from given force constants (36 atoms): 3 s on 4 vCPUs (AMD EPYC).", "phonopy, phonon dispersion from given force constants (36 atoms): 2 s on 4 vCPUs (AMD EPYC).", "Together these used 131 vCPU-hours."]}}